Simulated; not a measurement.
{"reaction": "Ti(NEtMe)(OMe)3 → Ti(OMe)3 + NEtMe", "what": "Loss of NEtMe from (ethylmethylamido)trimethoxotitanium as a radical, in the gas", "ligands": {"NEtMe": "ethylmethylamido", "OMe": "methoxo"}, "about": "Each species is calculated as one uncharged molecule in vacuum, in its lowest form found, whatever its form in a real solid, liquid or vapour. Molecules are chosen to fill series, and some have never been made.", "series": ["Loss of NEtMe from M(NEtMe)(OMe)3 as a radical, in the gas", "Loss of X from Ti(OMe)3X as a radical, in the gas", "Loss of NEtMe from Ti(NEtMe)Z3 as a radical, in the gas"], "method": {"program": "Our DFT code, in Gaussian basis sets, with all electrons and scalar relativity (X2C).", "structures": "Shapes, conformers and spins were searched with the learned potential OrbMol-v2. The lowest few of each spin were then relaxed in PBE0-D3(BJ), which also gave the harmonic vibrations. That used x2c-TZVPPall on C and H, and the energies' basis on other atoms.", "energies": "Single points on those structures, each with a search for lower electronic states, in x2c-TZVPPall (quadruple zeta from K on) with added diffuse functions, and with no counterpoise correction. Open shells are unrestricted, and so is a singlet where that lowers it. Each species has the spin that is lowest in ωB97M-V, which is the main method. ωB97M(2) is a double hybrid. Its second-order term can fail badly for a partly filled d shell, above all in the first row.", "CCSD(T)": "On restricted Hartree–Fock orbitals, in x2c-TZVPPall, plus MP2's change on going to x2c-QZVPPall with added diffuse functions. Hf to Hg instead have cc-pwCVTZ-PP and cc-pwCVQZ-PP, with core potentials. The valence is correlated, with any shells just under it, and the rest is frozen. It isn't extrapolated to a complete basis.", "ωB97M-V in PySCF": "A repeat in a second code, PySCF, on the same structures, in def2-TZVPPD, which has core potentials beyond Kr and otherwise no relativity.", "thermal_terms": "An ideal gas at 1 bar, of rigid rotors with PBE0-D3(BJ)'s unscaled harmonic vibrations. The entropy of modes under about 100 cm⁻¹ is damped by Grimme's formula. Only one conformer counts, so entropies and free energies of floppy molecules are rough. All the methods share these terms, and the spin–orbit shift.", "charges_and_bond_orders": "Intrinsic charges and spin populations come from our DFT code's own form of intrinsic atomic orbitals, and bond orders are Wiberg–Mayer indices in similar orbitals.", "spin_orbit_coupling": "Only degenerate radicals' first-order lowering is counted, from their PBE0 orbitals, or for a free atom from our DFT code's built-in PBE atom."}, "check_against_measurements": "This reaction counts as unchecked, as the check had too few cases like it. On 30 measured transition metals' bond enthalpies (nearly all to F, Cl or methyl, and none of them to Zr or Hf), ωB97M-V is off by a mean of 18 kJ/mol (4.8%), and passes the marks that were set beforehand.", "check_of_the_search": "Of 139 random reactions that were searched again, with 2.5 times the effort and other random starts, 0 of 263 species and 2 of 32 saddles came out over 4 kJ/mol lower. The largest fall in a barrier was 41 kJ/mol (13%). The reaction enthalpies moved by a mean of 0.1 kJ/mol (0.04%). That leaves out 1 whose repeat hadn't ended.", "doubts": ["Some of these results are doubtful; see the notes after them."], "products_less_reactants": {"enthalpy_at_298_K_kJ_per_mol": {"ωB97M-V": 275.0, "PBE0-D3(BJ)": 278.4, "r²SCAN-D4": 292.5, "ωB97M(2)": 296.2, "CCSD(T)": 303.6, "ωB97M-V in PySCF": 270.3}, "agreement": "The 6 values agree on its sign. They span 33 kJ/mol, or 12% of ωB97M-V's.", "its_parts_kJ_per_mol": {"ωB97M-V electronic energy": 286.0, "spin–orbit shift": 0.0, "PBE0-D3(BJ) zero-point energy": -12.8, "heating to 298 K": 1.8}, "PBE0-D3(BJ)_entropy_at_298_K_J_per_mol_K": 201, "ωB97M-V_Gibbs_energy_at_1_bar_kJ_per_mol": {"298 K": 215, "500 K": 173, "700 K": 132}, "D3(BJ)_dispersion's_part_of_PBE0's_value_kJ_per_mol": 21.8}, "the_broken_bond_in_PBE0-D3(BJ)": {"ligand": "NEtMe", "distances_Å": {"Ti–N": 1.882}, "bond_order": 1.0, "relaxed_force_constant_N_per_m": 330, "ligand's_intrinsic_charge_e": -0.29, "ligand's_Bader_charge_e": -0.48, "electronic_energy_to_part_the_unrelaxed_fragments_kJ_per_mol": 350, "their_relaxation_afterwards_kJ_per_mol": {"the rest": -51, "the ligand": -9}}, "ceilings_on_the_rate": {"method": "A rough ceiling, as no path was searched: the equilibrium constant, times the rate at which the two products would rejoin if every collision of hard spheres 5 Å across did so, and at most kT/h. A barrier to rejoining, a change of spin or the need to line up makes the real rate lower, perhaps by powers of ten. It's the forward rate alone, in the high-pressure limit, so a small molecule at a reactor's pressure can be far slower, and a surface far faster. The rates aren't checked against measurements, and an error of 10 kJ/mol changes one 8-fold at 300 °C. The methods share their entropies, whose error can be tenfold too, and isn't in the spread.", "200 °C": {"log10_of_the_rate_per_s": {"ωB97M-V": -9.9, "PBE0-D3(BJ)": -10.3, "r²SCAN-D4": -11.9, "ωB97M(2)": -12.3, "CCSD(T)": -13.1}, "spread_across_methods_in_powers_of_ten": 3.2, "in_ωB97M-V": {"set_by": "the products' parting", "ΔH_kJ_per_mol": 273, "log10_of_the_prefactor_of_exp(−ΔH/RT)_per_s": 20.2}}, "300 °C": {"log10_of_the_rate_per_s": {"ωB97M-V": -4.7, "PBE0-D3(BJ)": -5.0, "r²SCAN-D4": -6.2, "ωB97M(2)": -6.6, "CCSD(T)": -7.3}, "spread_across_methods_in_powers_of_ten": 2.6, "in_ωB97M-V": {"set_by": "the products' parting", "ΔH_kJ_per_mol": 272, "log10_of_the_prefactor_of_exp(−ΔH/RT)_per_s": 20.2}}, "400 °C": {"log10_of_the_rate_per_s": {"ωB97M-V": -0.9, "PBE0-D3(BJ)": -1.2, "r²SCAN-D4": -2.3, "ωB97M(2)": -2.6, "CCSD(T)": -3.2}, "spread_across_methods_in_powers_of_ten": 2.2, "in_ωB97M-V": {"set_by": "the products' parting", "ΔH_kJ_per_mol": 271, "log10_of_the_prefactor_of_exp(−ΔH/RT)_per_s": 20.1}}}, "species": [{"species": "Ti(NEtMe)(OMe)3", "name": "(ethylmethylamido)trimethoxotitanium", "formula": "C6H17NO3Ti", "spin": "singlet", "starts_relaxed": {"by the learned potential": 40, "by DFT, until clearly higher": 3}, "in_PBE0-D3(BJ)": {"bonds_to_the_centre": [{"ligand": "NEtMe", "count": 1, "distances_Å": {"Ti–N": 1.882}, "bond_order": 1.0, "relaxed_force_constant_N_per_m": 330, "ligand's_intrinsic_charge_e": -0.29}, {"ligand": "OMe", "count": 2, "distances_Å": {"Ti–O": 1.802}, "bond_order": 0.93, "relaxed_force_constant_N_per_m": 343, "ligand's_intrinsic_charge_e": -0.4}, {"ligand": "OMe", "count": 1, "distances_Å": {"Ti–O": 1.79}, "bond_order": 0.97, "relaxed_force_constant_N_per_m": 357, "ligand's_intrinsic_charge_e": -0.37}], "angles_degrees": {"N–Ti–O": [108, 109], "O–Ti–O": [107, 112, 114]}, "centre's_charge_e": {"intrinsic": 1.45, "Bader": 2.26}, "dipole_moment_D": 0.61, "highest_filled_level_eV": -6.18, "orbital_gap_eV": 5.61, "zero_point_energy_kJ_per_mol": 616.4, "entropy_at_298_K_J_per_mol_K": 582, "strongest_harmonic_infrared_bands_[cm⁻¹,km/mol]": [[623, 312], [1169, 268], [1194, 808], [1222, 352], [2998, 245]], "atoms_Å": "Ti 0.000 0.000 0.000; C -1.785 3.330 -0.329; C -0.419 2.752 -0.668; N -0.464 1.396 -1.175; C -0.936 1.271 -2.530; H -2.432 3.370 -1.206; H -2.275 2.715 0.428; H -1.687 4.346 0.059; H 0.205 2.770 0.233; H 0.090 3.397 -1.399; H -0.305 1.844 -3.223; H -1.966 1.628 -2.649; H -0.913 0.225 -2.839; C 2.969 0.564 -0.302; O 1.790 0.028 0.202; H 3.603 0.922 0.516; H 3.530 -0.195 -0.857; H 2.770 1.404 -0.977; C -0.995 -2.853 -0.628; O -0.562 -1.538 -0.723; H -1.625 -3.002 0.255; H -1.580 -3.119 -1.514; H -0.142 -3.538 -0.565; C -0.424 0.779 2.906; O -0.708 0.338 1.620; H -0.729 1.824 3.030; H -0.969 0.178 3.641; H 0.647 0.704 3.126"}}, {"species": "Ti(OMe)3", "name": "trimethoxotitanium", "formula": "C3H9O3Ti", "spin": "doublet", "⟨S²⟩_in_ωB97M-V": 0.752, "starts_relaxed": {"by the learned potential": 32, "by DFT, until clearly higher": 1}, "in_PBE0-D3(BJ)": {"bonds_to_the_centre": [{"ligand": "OMe", "count": 3, "distances_Å": {"Ti–O": 1.791}, "bond_order": 0.95, "relaxed_force_constant_N_per_m": 405, "ligand's_intrinsic_charge_e": -0.42}], "angles_degrees": {"O–Ti–O": [120]}, "centre's_charge_e": {"intrinsic": 1.25, "Bader": 1.92}, "centre's_intrinsic_spin_population": 1.07, "dipole_moment_D": 0.03, "highest_filled_level_eV": -5.28, "orbital_gap_eV": 4.35, "zero_point_energy_kJ_per_mol": 325.9, "entropy_at_298_K_J_per_mol_K": 468, "strongest_harmonic_infrared_bands_[cm⁻¹,km/mol]": [[206, 29], [620, 308], [1226, 1595], [3004, 346], [3072, 224]], "atoms_Å": "Ti 0.000 0.000 0.000; C -2.949 -1.004 0.613; O -1.660 -0.564 0.366; H -2.949 -1.786 1.380; H -3.402 -1.415 -0.295; H -3.578 -0.181 0.968; C 1.342 -0.716 -2.787; O 0.753 -0.405 -1.573; H 0.824 -1.552 -3.268; H 2.392 -0.996 -2.649; H 1.306 0.144 -3.464; C 1.593 1.722 2.140; O 0.903 0.973 1.202; H 1.479 2.792 1.937; H 2.661 1.483 2.119; H 1.217 1.525 3.150"}}, {"species": "NEtMe", "name": "ethylmethylaminyl radical", "formula": "C3H8N", "smiles": "CC[N]C", "spin": "doublet", "⟨S²⟩_in_ωB97M-V": 0.754}], "notes_on_the_results": {"doubts": ["ωB97M-V's reaction energy is 29 kJ/mol below CCSD(T)'s 315 (both electronic), so the main value is unsure."]}, "run_times": ["search over shapes, conformers and spins, with the learned potential OrbMol-v2, 3 runs (12 to 28 atoms): 22 to 313 s each on 4 vCPUs (AMD EPYC, Intel Xeon).", "PBE0-D3(BJ) relaxations and vibrations, in our DFT code (28 atoms): 543 s on 16 vCPUs (AMD EPYC).", "single points in four functionals, with PBE0's charges and bond orders, in our DFT code (28 atoms): 153 s on 16 vCPUs (AMD EPYC).", "PBE0-D3(BJ) relaxations and vibrations, in our DFT code (16 atoms): 177 s on 8 vCPUs (AMD EPYC).", "single points in four functionals, with PBE0's charges and bond orders, in our DFT code (16 atoms): 165 s on 8 vCPUs (AMD EPYC).", "PBE0-D3(BJ) relaxations and vibrations, in our DFT code (12 atoms): 32 s on 4 vCPUs (AMD EPYC).", "single points in four functionals, with PBE0's charges and bond orders, in our DFT code (12 atoms): 47 s on 4 vCPUs (AMD EPYC).", "CCSD(T) in a triple-zeta basis, and MP2 in a quadruple-zeta one, in our DFT code (28 atoms): 48 s on one H200.", "CCSD(T) in a triple-zeta basis, and MP2 in a quadruple-zeta one, in our DFT code, in which at least one calculation stopped for want of memory (16 atoms): 215 s on 16 vCPUs (AMD EPYC).", "CCSD(T) in a triple-zeta basis, and MP2 in a quadruple-zeta one, in our DFT code (16 atoms): 926 s on 32 vCPUs (AMD EPYC).", "CCSD(T) in a triple-zeta basis, and MP2 in a quadruple-zeta one, in our DFT code (12 atoms): 94 s on 8 vCPUs (AMD EPYC).", "PBE0-D3(BJ) single points of the two unrelaxed fragments, in our DFT code (16 atoms): 19 s on 8 vCPUs (AMD EPYC)."]}